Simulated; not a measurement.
{"formula": "Ti5Al", "space_group": "P-62m", "property": "phonon-limited electrical resistivity", "method": {"name": "An attempt at harmonic phonons and their coupling to the electrons by linear response in r²SCAN, without spin–orbit coupling", "program": "dft", "known_error": "In our tests, several metals that have been made had an imaginary phonon in PBEsol, and of the 48 that didn't, three had one in r²SCAN."}, "structure": {"cell": {"a": 5.027, "c": 4.632}, "sites": [["Ti", "2c", "1/3", "2/3", 0], ["Ti", "3g", 0.3202, 0, 0.5], ["Al", "1a", 0, 0, 0]], "relaxed_in": "r²SCAN", "starting_structure": "a calculated one from the Open Quantum Materials Database"}, "values": {"resistivity_300K_microohm_cm": null}, "ground_state": {"method": "r²SCAN", "program": "dft", "energy_above_hull_meV_per_atom": 38, "magnetic_order": "none"}, "notes_on_the_results": {"notes": ["No value is given. In r²SCAN it has an imaginary harmonic phonon, of 12.0i meV at q = (0, 0, 0.33) in the reciprocal axes of the cell that is given. The crystal may distort, or be held by its atoms' own motion, or the functional may be wrong. In that phonon, Ti has 100% of the atoms' mean square displacement. That displacement is 83% in the plane of a and b and 17% along c. Of the mean square motion between Ti and its nearest neighbours (Ti and Al), 27% is along the bonds and the rest across them."]}, "run_times": {"this_property": ["r²SCAN single point, 2 runs (6 atoms): 6 s (5×5×5 k-mesh) and 19 s (1,100 k-points) on 4 vCPUs (Intel Xeon).", "r²SCAN relaxation (6 atoms, 8×8×8 k-mesh, 2 steps): 13 s on 4 vCPUs (Intel Xeon).", "r²SCAN DFPT electron–phonon coupling with its ground state, Boltzmann resistivity and Eliashberg equations, stopped early after an imaginary phonon (6 atoms, 6×6×6 k-mesh, 3×3×3 q-mesh): 1.7 min on 16 vCPUs (Intel Xeon).", "Together these used 29 vCPU-minutes."]}}